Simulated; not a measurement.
{"title": "Selective deposition: a molecule's loss from a full layer of Si(nBu)(OH)₃ [butyltrihydroxysilane] on amorphous Si₃N₄ with 4.3 NH₂ and 4.3 NH per nm², by H₂ [hydrogen]", "notation": "A star marks what is bound to the surface. Where an atom or a bond is called the face's, it may be the layer's.", "scope": "Only a few sorts of loss were searched, and “the by-product” is whatever leaves the layer. No other isomer of what leaves was searched.", "series": [{"series": "Selective deposition: a molecule's loss from a layer of Si(nBu)(OH)₃ [butyltrihydroxysilane] on each surface, by H₂ [hydrogen]", "what_changes": "the surface"}, {"series": "Selective deposition: a molecule's loss from a layer of each inhibitor on amorphous Si₃N₄ with 4.3 NH₂ and 4.3 NH per nm², by H₂ [hydrogen]", "what_changes": "the inhibitor"}, {"series": "Selective deposition: a molecule's loss from a layer of Si(nBu)(OH)₃ [butyltrihydroxysilane] on amorphous Si₃N₄ with 4.3 NH₂ and 4.3 NH per nm², by each co-reactant", "what_changes": "the co-reactant"}], "method": {"slab": "The slab was cut from a glass that learned NEP potentials quenched from the melt, and that r²SCAN+rVV10 relaxed to zero stress. Its lower part is held, and the cut bonds there are capped with H. The learned PET-MAD-S 1.6 annealed both the glass and the slab's top, and r²SCAN+rVV10 then chose among several forms. It carries a layer of SiC₄H₁₁O₃ from Si(nBu)(OH)₃, held by O–Si bonds, in place of some of the face's NH₂ (Si(nBu)(OH)₃ + NH₂* → SiC₄H₁₁O₃* + NH₃), with 4 in the cell, or 3.4 per nm². Learned potentials proposed that packing, and it's full by our own criterion. For each sort of loss up to three molecules were tried, from the half that the potential finds better held (or the nearest pairs, for a disulfide), and the easiest is given. A weaker one may go sooner, and the last ones later. For this record DFT relaxed all but the 39 held atoms of the slab's 169 (Si₃₅C₁₆H₆₄N₄₂O₁₂), in a periodic cell of 10.73 by 10.87 Å at 87° (1.16 nm²) that is 30 Å high.", "dft": "Plane-wave PAW DFT, with a cutoff of 540 eV (around which the plane waves fade out), the Γ point alone, Gaussian smearing of 0.01 eV and a dipole correction. Each gas is one molecule in a box, at the same cutoff. Structures were converged on r²SCAN+rVV10's own forces, to 0.03 eV/Å unless a doubt says otherwise, by our optimiser, in which a learned potential only chooses the next point. Each energy is then a single point with a search for lower electronic states, magnetic ones included. The values in HSE06-D3(BJ), optB88-vdW, rev-vdW-DF2 and ωB97M-V are such single points on r²SCAN+rVV10's structures, and not those methods' own minima or saddles.", "search_for_poses": "The bound state is the lowest unreacted one that the searches for reactions met, so only places near the reacting sites were tried.", "search_for_reactions": "The sorts of reaction were chosen by rule, from the molecule's groups and the face's sites. Each was searched with the potential PET-MAD (PET-MAD-S 1.6, learned from r²SCAN without spin), with D3(BJ) added, from many docked starts at a few sites of each kind, by climbing from half-made bonds and by driving them. DFT followed the likeliest paths of the likeliest sorts, going by their tops and by how firmly their products are held. A product is its own path's, and a lower one may lie at another site. A saddle has a negative curvature in DFT, and was followed down on both sides. No barrier was searched for between the gas, the bound state and a path's own start. A lower path, or another reaction altogether, may exist.", "warnings": "The optimiser's points go through the program's interface for dynamics, which can warn of a trajectory's energy whenever the search jumps to an unrelated structure. A real change of electronic state at a given structure shows against its single point, and is then listed as a doubt.", "states": "All of these are r²SCAN+rVV10's, unless a key names another method. An atom's number is its place in the cell, and a bonded neighbour is any atom within about 1.3 times the sum of the covalent radii, which at a saddle can be a mere contact. Energies count from the surface before the step, with any arriving gas far away. An imaginary wavenumber is from DFT's curvature along a direction that the optimiser's model gave, so its size is a lower limit. A slab's gap and edges are those of the whole thin slab at its k-points, surface states and underside included, so they aren't the material's own. Where a molecule has no bound empty level, its LUMO is a state of its box. The dipole is the whole cell's, and is positive where its positive end is on top. Lists of vibrations hold the other atoms still, and so can give a smaller imaginary one. Positions are those of the molecule and the atoms that hold it, with the vacuum along +z."}, "known_errors": ["This method's transition states missed our check against measurements: r²SCAN+rVV10 put 18 of 19, mostly of small molecules on silicon and metals, lower against the gas than experiments do, and was off by 0.38 eV on average (76% of their mean size, or 3.7 decades in a rate at 250 °C), and rev-vdW-DF2 by 0.30 eV (59%). A second check judged r²SCAN+rVV10's mean errors by pass marks that we fixed beforehand. Its measurements are mostly of small molecules, and its desorptions mostly of weakly bound ones, near 200 K. The 55 free-energy barriers to desorption from metals were 22% off, mostly too high, which passes, but is no better than guessing one value for all (rev-vdW-DF2 was 30% off, mostly too low, and misses). Without Au and Ag r²SCAN+rVV10's error is 32%, which would miss. The 31 on bare oxides and graphite were 18% off, which passes (rev-vdW-DF2 was 29% off, and misses). The 20 prefactors of desorption were 1.5 decades off, mostly too high, which only just passes, but is no better than guessing one value for all. The 16 free-energy barriers to a first reaction on metals were 26% off, mostly too low, which misses (rev-vdW-DF2 was 26% off, mostly too low, and misses). The 14 free-energy barriers to a layer's decomposition on metals were 51% off, mostly too high, which misses, and is no better than guessing one value for all (rev-vdW-DF2 was 50% off, and misses). The worst was four times too high, in a perfect layer that left its fragments no free site, and 3 more layers gave no value. The 10 chances that a precursor reacts at a collision were 4.2 decades off, too high in 8, which misses, and is no better than guessing one value for all (rev-vdW-DF2 was 4.0 decades off, too high in 8, and misses). About half of those references are our estimates from the dose that saturates a face, whereas the calculation is for its best site. The 12 chances that H₂ or CH₄ reacts at a collision with a metal were 1.6 decades off, too high in 12, which passes (rev-vdW-DF2 was 1.0 decades off, too high in 10, and passes). The 43 full layers' densities were 27% off, which misses. On metals the outcome was right for 42 of 43 molecules that react on heating, and 18 of 27 that leave whole, which misses. Another 5 of its slowest cases hadn't ended. No rate was checked for a precursor of Mo, Ru or Hf, on a native oxide, or for any precursor on a layer.", "Outside the rates, energies are electronic ones, extrapolated to no smearing, with no zero-point, thermal or entropy terms and no spin–orbit coupling. They hold for this slab and coverage, and the slab's size wasn't varied for this case.", "The layer is one small, perfect patch, and its neighbours' rearranging adds noise to every energy. A molecule beside a gap, a step or an earlier loss may go much sooner. One that has made further bonds to the face or to its neighbours, which this layer leaves out, may go much later.", "These are calculated steps on ideal slabs, and no forecast of whether or where a film grows, even where the methods agree. A rule that we built on such steps called 22 of 50 published cases of selective deposition rightly (44%), where always saying “no selectivity” gets 25.", "The Si₃N₄ slab isn't in its lowest form. The values here count from the slab as it was prepared, unless they say otherwise."], "doubts": ["This is one patch of 1.2 nm² of one glass, whose sites differ from each other and from other patches'. Its top has tetrahedra that share an edge, which may be unusually reactive."], "binding": {"value": {"quantity": "adsorption energy, which is negative where it binds. With its sign turned it's the barrier to desorption, if none lies in the way of adsorption", "eV": {"r²SCAN+rVV10": -0.04, "HSE06-D3(BJ)": -0.05, "optB88-vdW": -0.07, "rev-vdW-DF2": -0.03, "ωB97M-V": -0.07}, "agreement": "The slab's 5 methods with dispersion agree on the sign, and span 0.04 eV, about a value near zero."}, "held_by": "no bond or hydrogen bond, going by distances", "shortest_distances_Å": {"its H to the face's H": 2.23}, "states": {"the surface alone": {"bonded_neighbours_Å": {"H106": "C98 1.10", "H126": "C117 1.10"}, "bader_charges_e": {"H106": 0.0, "H126": 0.0}, "gap_eV": {"r²SCAN+rVV10": 4.15, "HSE06-D3(BJ)": 5.08}, "band_edges_from_the_vacuum_eV": {"r²SCAN+rVV10": {"highest_filled": -5.69, "lowest_empty": -1.54}, "HSE06-D3(BJ)": {"highest_filled": -6.34, "lowest_empty": -1.26}}, "dipole_e_Å": -0.27}, "the free molecule": {"bonded_neighbours_Å": {"H170": "H171 0.74", "H171": "H170 0.74"}, "bader_charges_e": {"H170": 0.0, "H171": 0.0}, "homo_lumo_gap_eV": {"r²SCAN+rVV10": 10.91, "HSE06-D3(BJ)": 11.49}}, "the bound molecule": {"bonded_neighbours_Å": {"H106": "C98 1.10", "H126": "C117 1.10", "H170": "H171 0.74", "H171": "H170 0.74"}, "bader_charges_e": {"H106": 0.01, "H126": 0.0, "H170": 0.01, "H171": -0.01, "sum over the atoms from the gas": 0.0}, "gap_eV": {"r²SCAN+rVV10": 4.15, "HSE06-D3(BJ)": 5.08}, "dipole_e_Å": -0.25}}, "vibrations": {"method": "r²SCAN+rVV10, harmonic, with imaginary wavenumbers written as negative", "moving_atoms": "H2", "zero_point_energy_less_the_reactants_eV": 0.07, "wavenumbers_per_cm": [4380, 329, 274, 228, 204, 139]}, "positions_Å": "C98 1.33 6.29 16.36; H106 0.91 5.53 17.03; C117 0.04 1.55 17.60; H126 -0.89 2.09 17.38; H170 -1.24 4.86 16.63; H171 -1.41 4.22 16.97"}, "reactions": [{"sort": "the group's replacement by the co-reactant", "equation": "C₄H₁₁O₃Si* + H₂ → Si(nBu)(OH)₃ + H*", "reacting_bonds": {"where_the_path's_search_began": "at a Si atom bonded to three N and one O, for the second molecule that was tried", "bonds_to_form": ["H171–O129", "H170–Si71"], "bonds_to_break": ["H170–H171", "O129–Si71"]}, "outcome": "One saddle was found on the path.", "values": [{"quantity": "barrier, from the bound molecule to the highest saddle", "eV": {"r²SCAN+rVV10": 2.85, "HSE06-D3(BJ)": 2.86, "optB88-vdW": 2.92, "rev-vdW-DF2": 2.8, "ωB97M-V": 3.02}, "agreement": "The slab's 5 methods with dispersion span 0.22 eV, or 8% of r²SCAN+rVV10's value."}, {"quantity": "energy of the highest saddle, from the reactants apart", "eV": {"r²SCAN+rVV10": 2.81, "HSE06-D3(BJ)": 2.81, "optB88-vdW": 2.85, "rev-vdW-DF2": 2.77, "ωB97M-V": 2.95}, "agreement": "The slab's 5 methods with dispersion agree on the sign, and span 0.18 eV, or 6% of r²SCAN+rVV10's value."}, {"quantity": "reaction energy with all the products on the surface, from the reactants apart", "eV": {"r²SCAN+rVV10": 1.27, "HSE06-D3(BJ)": 1.24, "optB88-vdW": 1.26, "rev-vdW-DF2": 1.27, "ωB97M-V": 1.22}, "agreement": "The slab's 5 methods with dispersion agree on the sign, and span 0.05 eV, or 4% of r²SCAN+rVV10's value."}, {"quantity": "reaction energy with the by-product in the gas, from the reactants apart", "eV": {"r²SCAN+rVV10": 2.5, "HSE06-D3(BJ)": 2.47, "optB88-vdW": 2.67, "rev-vdW-DF2": 2.35, "ωB97M-V": 2.47}, "agreement": "The slab's 5 methods with dispersion agree on the sign, and span 0.32 eV, or 13% of r²SCAN+rVV10's value."}, {"quantity": "desorption energy of the by-product, which includes the surface's relaxation afterwards, with no barrier searched for", "eV": {"r²SCAN+rVV10": 1.23, "HSE06-D3(BJ)": 1.23, "optB88-vdW": 1.41, "rev-vdW-DF2": 1.08, "ωB97M-V": 1.25}, "agreement": "The slab's 5 methods with dispersion agree on the sign, and span 0.33 eV, or 27% of r²SCAN+rVV10's value."}], "states": [{"state": "the path's start", "is": "a minimum", "energy_eV": -0.04, "lengths_Å": {"H171–O129": 3.98, "H170–Si71": 5.43, "H170–H171": 0.74, "O129–Si71": 1.63}, "bonded_neighbours_Å": {"Si71": "O129 1.63, N66 1.74, N58 1.79, N70 1.80", "O129": "Si71 1.63, Si113 1.66", "H170": "H171 0.74", "H171": "H170 0.74"}, "bader_charges_e": {"Si71": 3.21, "O129": -1.69, "H170": 0.01, "H171": -0.01, "sum over the atoms from the gas": 0.0}, "gap_eV": {"r²SCAN+rVV10": 4.15, "HSE06-D3(BJ)": 5.08}, "dipole_e_Å": -0.25}, {"state": "the saddle", "is": "a saddle", "energy_eV": 2.81, "lengths_Å": {"H171–O129": 1.19, "H170–Si71": 1.69, "H170–H171": 1.0, "O129–Si71": 1.88}, "angles_deg": {"H170–H171–O129": 142, "Si71–O129–H171": 68, "H171–H170–Si71": 80, "O129–Si71–H170": 71}, "imaginary_wavenumber_per_cm": 1132, "bonded_neighbours_Å": {"Si71": "H170 1.69, H171 1.80, N66 1.79, N58 1.80, N70 1.83, O129 1.88", "O129": "H171 1.19, Si113 1.67, Si71 1.88", "H170": "H171 1.00, Si71 1.69", "H171": "H170 1.00, O129 1.19, Si71 1.80"}, "bader_charges_e": {"Si71": 3.15, "O129": -1.55, "H170": -0.56, "H171": 0.46}, "gap_eV": {"r²SCAN+rVV10": 4.14, "HSE06-D3(BJ)": 5.07}, "dipole_e_Å": -0.15}, {"state": "the path's end", "is": "a minimum", "energy_eV": 1.27, "lengths_Å": {"H171–O129": 0.98, "H170–Si71": 1.46, "H170–H171": 2.16, "O129–Si71": 3.2}, "bonded_neighbours_Å": {"Si71": "H170 1.46, N66 1.74, N70 1.80, N58 1.80", "O129": "H171 0.98, Si113 1.63", "H170": "Si71 1.46", "H171": "O129 0.98"}, "bader_charges_e": {"Si71": 3.08, "O129": -1.5, "H170": -0.7, "H171": 0.63}, "gap_eV": {"r²SCAN+rVV10": 4.12, "HSE06-D3(BJ)": 5.05}, "dipole_e_Å": -0.3}, {"state": "the surface after the step", "is": "a minimum", "lengths_Å": {"H170–Si71": 1.47}, "bonded_neighbours_Å": {"Si71": "H170 1.47, N66 1.75, N70 1.79, N58 1.80", "H170": "Si71 1.47"}, "bader_charges_e": {"Si71": 3.08, "H170": -0.7}, "gap_eV": {"r²SCAN+rVV10": 4.09, "HSE06-D3(BJ)": 5.02}, "band_edges_from_the_vacuum_eV": {"r²SCAN+rVV10": {"highest_filled": -5.66, "lowest_empty": -1.58}, "HSE06-D3(BJ)": {"highest_filled": -6.31, "lowest_empty": -1.3}}, "dipole_e_Å": -0.26}, {"state": "the leaving gas", "is": "a molecule of SiC₄H₁₂O₃", "lengths_Å": {"H171–O129": 0.96}, "bonded_neighbours_Å": {"O129": "H171 0.96, Si113 1.64", "H171": "O129 0.96"}, "bader_charges_e": {"O129": -1.43, "H171": 0.6}, "homo_lumo_gap_eV": {"r²SCAN+rVV10": 6.66, "HSE06-D3(BJ)": 7.11}}], "vibrations_at_its_top": {"method": "r²SCAN+rVV10, harmonic, with imaginary wavenumbers written as negative", "moving_atoms": "C4H15N2O3Si2", "zero_point_energy_less_the_reactants_eV": 0.12, "wavenumbers_per_cm": [3496, 3487, 3090, 3081, 3081, 3048, 3031, 3013, 3010, 2998, 2991, 2982, 2829, 2077, 1881, 1502, 1490, 1487, 1476, 1437, 1397, 1383, 1342, 1320, 1298, 1271, 1222, 1214, 1197, 1102, 1100, 1093, 1067, 1063, 1043, 1025, 1018, 1014, 931, 896, 890, 868, 843, 830, 771, 760, 756, 748, 728, 699, 688, 647, 595, 589, 548, 493, 457, 434, 431, 420, 399, 368, 351, 287, 278, 264, 231, 185, 173, 156, 137, 123, 89, 87, 75, 53, 39, -1116]}, "positions_Å": {"the saddle": "N58 -0.31 1.39 12.26; N66 2.20 2.66 12.57; N70 2.31 -0.01 13.36; Si71 1.15 1.41 13.31; Si113 0.51 -0.07 16.27; C114 1.99 3.75 19.69; C115 0.83 2.84 19.30; C116 1.21 1.91 18.15; C117 0.10 0.93 17.76; H118 2.31 4.35 18.84; H119 1.71 4.43 20.50; H120 2.85 3.16 20.03; H121 -0.04 3.44 19.01; H122 0.52 2.24 20.16; H123 1.49 2.53 17.29; H124 2.11 1.35 18.42; H125 -0.11 0.24 18.59; H126 -0.84 1.45 17.57; O127 2.09 -0.50 16.24; H128 2.46 -0.40 15.34; O129 0.28 0.80 14.86; O130 -0.52 -1.35 16.17; H131 -0.29 -1.76 15.27; H170 0.74 2.73 14.28; H171 0.37 1.99 14.83", "the surface after the step": "N58 -0.27 1.36 12.25; N66 2.21 2.70 12.57; N70 2.33 0.00 13.33; Si71 1.24 1.41 13.24; H170 0.81 1.74 14.61"}}], "rates": {"about": "Rates are by transition-state theory, from each named method's energies on r²SCAN+rVV10's structures, with a value for each temperature. The spread is the range of the methods' logarithms. rev-vdW-DF2 and optB88-vdW are close kin, so their agreement shows little. Gases are ideal, with their translation, rigid rotation, symmetry number and spin. Calculated vibrations are r²SCAN+rVV10's harmonic ones, of the whole molecule and of the surface's light atoms that it engages. A small imaginary one counts as real, and any under 50 cm⁻¹ is raised to that. Every site is taken to cover 0.2 nm², to match the calculated one, to ignore its neighbours and to trap each molecule that strikes it while it's empty. Desorption follows from that by detailed balance. “At once” marks a constant over kT/h, about 10¹³ s⁻¹, where this theory fails and no spread is given. A reaction's rate is how fast an unreacted site is converted for good, if that were its only reaction. A layer's group that leaves as a molecule counts as lost only once it's in the gas. The rate includes the wait for a molecule, so it can't exceed the collisions, and methods that all reach that limit may still differ on the barrier. Tunnelling, other conformers and a weakly bound molecule's free gliding are left out, so the spread isn't the whole error. These are single steps on an ideal face, and not rates of growth.", "celsius": [150, 250, 350, 450], "gas_pressure_Pa": 10, "log10_collisions_with_a_site_per_second": [5.3, 5.2, 5.2, 5.1], "the_whole_molecule": {"vibrations": "calculated", "entropy_of_adsorption_J_per_mol_K_at_250_C_and_1_bar": -85, "desorption": {"log10_rate_constant_per_second": {"r²SCAN+rVV10": ["at once", "at once", "at once", "at once"], "rev-vdW-DF2": ["at once", "at once", "at once", "at once"], "optB88-vdW": ["at once", "at once", "at once", "at once"], "HSE06-D3(BJ)": ["at once", "at once", "at once", "at once"], "ωB97M-V": ["at once", "at once", "at once", "at once"]}}, "log10_share_of_sites_taken_if_it_did_not_react": {"r²SCAN+rVV10": [-8.8, -8.7, -8.7, -8.6], "rev-vdW-DF2": [-8.9, -8.8, -8.7, -8.7], "optB88-vdW": [-8.4, -8.4, -8.4, -8.4], "HSE06-D3(BJ)": [-8.7, -8.6, -8.6, -8.5], "ωB97M-V": [-8.5, -8.5, -8.4, -8.4], "spread": [0.5, 0.4, 0.3, 0.3]}}, "reactions": [{"equation": "C₄H₁₁O₃Si* + H₂ → Si(nBu)(OH)₃ + H*", "vibrations": "calculated", "over_its_transition_state_from_the_bound_molecule": {"log10_prefactor_per_second_at_250_C": 10.8, "arrhenius_activation_energy_eV_at_250_C": {"r²SCAN+rVV10": 2.82, "rev-vdW-DF2": 2.77, "optB88-vdW": 2.89, "HSE06-D3(BJ)": 2.84, "ωB97M-V": 2.99}, "log10_rate_constant_per_second": {"r²SCAN+rVV10": [-22.9, -16.4, -12.1, -8.9], "rev-vdW-DF2": [-22.3, -16.0, -11.7, -8.6], "optB88-vdW": [-23.7, -17.1, -12.6, -9.4], "HSE06-D3(BJ)": [-23.0, -16.6, -12.2, -9.0], "ωB97M-V": [-24.9, -18.1, -13.4, -10.1], "spread": [2.6, 2.1, 1.7, 1.5]}}, "log10_reverse_rate_constant_per_second": {"r²SCAN+rVV10": [-4.5, -1.3, 0.9, 2.5], "rev-vdW-DF2": [-4.0, -0.8, 1.3, 2.8], "optB88-vdW": [-5.0, -1.7, 0.5, 2.2], "HSE06-D3(BJ)": [-4.9, -1.6, 0.7, 2.3], "ωB97M-V": [-6.8, -3.1, -0.7, 1.1], "spread": [2.8, 2.3, 2.0, 1.7]}, "desorption_of_its_by_product": {"log10_prefactor_per_second_at_250_C": 20.4, "arrhenius_activation_energy_eV_at_250_C": {"r²SCAN+rVV10": 1.13, "rev-vdW-DF2": 0.98, "optB88-vdW": 1.31, "HSE06-D3(BJ)": 1.13, "ωB97M-V": 1.16}, "log10_rate_constant_per_second": {"r²SCAN+rVV10": [6.9, 9.5, 11.2, 12.4], "rev-vdW-DF2": [8.7, 10.9, 12.4, "at once"], "optB88-vdW": [4.8, 7.8, 9.8, 11.2], "HSE06-D3(BJ)": [6.9, 9.5, 11.2, 12.5], "ωB97M-V": [6.6, 9.2, 11.0, 12.3], "spread": [3.9, 3.1, 2.6, null]}}, "log10_chance_that_a_colliding_molecule_reacts_before_it_leaves": {"r²SCAN+rVV10": [-36.9, -30.4, -25.9, -22.7], "rev-vdW-DF2": [-36.4, -30.0, -25.6, -22.4], "optB88-vdW": [-37.4, -30.7, -26.2, -23.0], "HSE06-D3(BJ)": [-37.0, -30.4, -25.9, -22.7], "ωB97M-V": [-38.6, -31.7, -27.1, -23.7], "spread": [2.2, 1.7, 1.5, 1.3]}, "log10_rate_per_site_per_second": {"r²SCAN+rVV10": [-31.7, -25.2, -20.8, -17.6], "rev-vdW-DF2": [-31.2, -24.7, -20.4, -17.3], "optB88-vdW": [-32.1, -25.5, -21.1, -17.8], "HSE06-D3(BJ)": [-31.7, -25.2, -20.8, -17.6], "ωB97M-V": [-33.3, -26.5, -21.9, -18.5], "spread": [2.1, 1.8, 1.5, 1.2]}}]}, "run_times": ["r²SCAN+rVV10 relaxation, with the learned potential PET-MAD choosing the steps, 6 runs (151 to 171 atoms): 36 to 168 s each on 16 vCPUs (AMD EPYC, Intel Xeon).", "r²SCAN+rVV10 single point, with a search for lower electronic states, 9 runs (151 to 171 atoms): 54 to 194 s each on 16 vCPUs (AMD EPYC, Intel Xeon).", "r²SCAN+rVV10 relaxation of a molecule in the DFT code, with the learned potential PET-MAD choosing the steps, 2 runs (2 to 20 atoms): 13 to 47 s each on 8 vCPUs (AMD EPYC).", "r²SCAN+rVV10 single point of a molecule in the DFT code, with a search for lower electronic states, 2 runs (2 to 20 atoms): 18 to 115 s each on 8 vCPUs (AMD EPYC, Intel Xeon).", "search for the step's paths with the learned potential PET-MAD and D3(BJ) (171 atoms): 4,554 s on 32 vCPUs (AMD EPYC).", "r²SCAN+rVV10 search for saddles and their ends in the DFT code, with the learned potential PET-MAD choosing the steps (171 atoms): 1,651 s on 16 vCPUs (Intel Xeon).", "anneals by molecular dynamics, and relaxations with a learned potential, and not DFT (151 atoms): 41 s on one shared H100.", "rev-vdW-DF2 single point of a molecule in the DFT code, with a search for lower electronic states, 2 runs (2 to 20 atoms): 10 to 129 s each on 8 vCPUs (AMD EPYC, Intel Xeon).", "optB88-vdW single point of a molecule in the DFT code, with a search for lower electronic states, 2 runs (2 to 20 atoms): 10 to 135 s each on 8 vCPUs (AMD EPYC, Intel Xeon).", "HSE06-D3(BJ) single point of a molecule in the DFT code, with a search for lower electronic states (2 atoms): 9 s on 8 vCPUs (AMD EPYC).", "ωB97M-V single point of a molecule in the DFT code, with a search for lower electronic states (2 atoms): 25 s on 8 vCPUs (AMD EPYC).", "HSE06-D3(BJ) single point of a molecule in the DFT code, with a search for lower electronic states (20 atoms): 61 s on 16 vCPUs (Intel Xeon).", "ωB97M-V single point of a molecule in the DFT code, with a search for lower electronic states (20 atoms): 142 s on 16 vCPUs (Intel Xeon).", "rev-vdW-DF2 single point, with a search for lower electronic states (169 atoms): 71 s on 16 vCPUs (Intel Xeon).", "optB88-vdW single point, with a search for lower electronic states (169 atoms): 42 s on 16 vCPUs (AMD EPYC).", "HSE06-D3(BJ) single point, with a search for lower electronic states (169 atoms): 279 s on 16 vCPUs (Intel Xeon).", "ωB97M-V single point, with a search for lower electronic states (169 atoms): 808 s on 16 vCPUs (Intel Xeon).", "rev-vdW-DF2 single points on 4 structures in the DFT code, with a search for lower electronic states (171 atoms): 136 s on 16 vCPUs (AMD EPYC).", "optB88-vdW single points on 4 structures in the DFT code, with a search for lower electronic states (171 atoms): 176 s on 16 vCPUs (AMD EPYC).", "HSE06-D3(BJ) single points on 4 structures in the DFT code, with a search for lower electronic states (171 atoms): 924 s on 16 vCPUs (AMD EPYC).", "ωB97M-V single points on 4 structures in the DFT code, with a search for lower electronic states (171 atoms): 8,967 s on 16 vCPUs (Intel Xeon).", "r²SCAN+rVV10 force constants by finite differences in the DFT code, 13 runs (151 to 171 atoms): 344 to 2,520 s each on 16 vCPUs (Intel Xeon).", "r²SCAN+rVV10 force constants by finite differences in the DFT code, 2 runs (2 to 20 atoms): 25 to 637 s each on 8 vCPUs (AMD EPYC)."]}